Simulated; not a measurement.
{"formula": "CuCoCr4S8", "space_group": "F-43m", "property": "magnetic moments under pressure", "method": {"name": "r²SCAN, from cells of slightly less and more volume with the shape and atoms relaxed, at 0 K", "program": "dft", "known_error": "In our tests of r²SCAN on three strongly magnetic metals, the net moment's fall with pressure was within 12% of the measured one in two of them, but three times too small in YFe₂, and in 29 crystals whose d ln m/d ln V was 1 or more, another meta-GGA found no magnetic order in half, and typically differed by a factor of two in the rest."}, "notes": ["The remaining notes are on the crystal's structure and ground state.", "Without a U, r²SCAN can turn an insulating sulfide or selenide with moments into a metal, as r²SCAN did GaV₄S₈ in our tests, though most such metals had no gap in HSE06 either.", "r²SCAN can give a metal moments that are too large, or that the real one lacks, and can choose the wrong order."], "caution": "The crystal's structure or ground state is in some doubt; see the notes after the results.", "structure": {"cell": {"a": 9.859}, "sites": [["Cu", "4a", 0, 0, 0], ["Co", "4c", 0.25, 0.25, 0.25], ["Cr", "16e", 0.6261, 0.6261, 0.6261], ["S", "16e", 0.3818, 0.3818, 0.3818], ["S", "16e", 0.8674, 0.8674, 0.8674]], "relaxed_in": "r²SCAN", "starting_structure": "a calculated one from the Materials Project"}, "values": {"log_moment_slope_with_log_volume": 0.58, "hydrostatic_bulk_modulus_GPa": 93.4}, "ground_state": {"method": "r²SCAN", "program": "dft", "energy_above_hull_meV_per_atom": 5, "magnetic_order": "ferrimagnetic"}, "notes_on_the_results": {"notes": ["With 2% less and more volume (steps of 0.02 in ln V), and the shape and atoms relaxed, in the same magnetic order, the pressure changes by +1.95 and −1.79 GPa, which is a bulk modulus of 93.4 GPa.", "The integral of the spin density's size, which is 1.15 μB per atom, changes by −1.17% when squeezed and by +1.15% when stretched, so d ln m/d ln V is 0.58. The net moment changes by +0.003 and −0.003 μB per formula unit.", "The remaining notes are on the crystal's structure and ground state.", "The Co ions lie on a symmetry axis and, by a rough count from the net moment, may have their d level partly filled, and no run started from a Jahn–Teller distortion that alternates from ion to ion. So r²SCAN could have missed a gap that needs such a distortion, or an order of the orbitals or charges.", "The ground state's Fermi level lies about 0.2 eV below a gap of about 0.6 eV, with 1 hole between them for every 14 atoms."]}, "run_times": {"this_property": ["r²SCAN relaxation in a fixed cell, 3 runs (14 atoms, 7×7×7 k-mesh, spin-polarised): from 12 s (1 step) to 27 s (3 steps) on 16 vCPUs (AMD EPYC), summing to 57 s."]}}